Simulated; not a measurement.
{"formula": "PuO(PO4)", "space_group": "Pnma", "property": "magnetic ground state among collinear orders", "method": {"name": "r²SCAN+U (U = 1 eV on Pu)", "program": "dft", "known_error": "Our tests don't give its error for the magnetic order of a compound of Np or Pu, and it can choose the wrong order, or give one to a crystal that really has none."}, "notes": ["The moments are spins alone, and a site's is that within a sphere whose radius is about 0.4 of its atom's shortest bond.", "The values with spin–orbit coupling rest on a further run, with no atom moved and the spins started along c. All the others leave it out. A small change in an actinide's spin doesn't show that the coupling matters little.", "The moments on plutonium are the spins alone, without the orbital moment, which opposes the spin and is usually as large or larger. The real moments on plutonium, and their order, may be quite different, or they may vanish.", "With spin–orbit coupling a gap in r²SCAN+U is usually too narrow, so it needn't be nearer the real one than the gap without."], "caution": "Some of these results are doubtful; see the notes after them.", "structure": {"cell": {"a": 7.872, "b": 6.853, "c": 7.524}, "sites": [["Pu", "4c", 0.1214, 0.25, 0.2536], ["P", "4c", 0.3762, 0.25, 0.6411], ["O", "4c", 0.0359, 0.25, 0.9792], ["O", "4c", 0.2138, 0.25, 0.5271], ["O", "4c", 0.3695, 0.25, 0.1778], ["O", "8d", 0.1208, 0.5688, 0.2601]], "relaxed_in": "r²SCAN+U (U = 1 eV on Pu)", "starting_structure": "a calculated one from the Alexandria database"}, "values": {"magnetic_order": "antiferromagnetic", "kind_of_order_is_decided_in_this_method": true, "net_moment_μB_per_formula_unit": 0.0, "site_moments_μB": {"Pu": [2.72, -2.72]}, "with_spin_orbit": {"sizes_of_spin_moments_μB": {"Pu": 2.51}}, "without_it_on_the_same_k_points": {"sizes_of_spin_moments_μB": {"Pu": 2.72}}, "list_of_orders": [{"order": "the ground state's order (spins opposed in all of the Pu–Pu pairs at 3.93 Å, all at 5.34 Å, none at 5.44 Å, 1/3 at 5.49 Å and all at 5.52 Å)", "energy_meV_per_magnetic_atom": -0.2}, {"order": "parallel spins", "energy_meV_per_magnetic_atom": 0}, {"order": "spins opposed in all of the Pu–Pu pairs at 3.93 Å, none at 5.34 Å, all at 5.44 Å, 2/3 at 5.49 Å and none at 5.52 Å", "energy_meV_per_magnetic_atom": 0.2}, {"order": "spins opposed in none of the Pu–Pu pairs at 3.93 Å, none at 5.34 Å, none at 5.44 Å, 2/3 at 5.49 Å and all at 5.52 Å", "energy_meV_per_magnetic_atom": 0.4}]}, "ground_state": {"method": "r²SCAN+U", "program": "dft", "energy_above_hull_meV_per_atom": 112}, "notes_on_the_results": {"notes": ["By their coarse meshes of k-points, the list's energies can be several meV off.", "The crystal lies 112 meV per atom above another structure of this formula, one built by analogy with a form of UPO₅, in space group P-1.", "Spins are opposed in all of the Pu–Pu pairs at 3.94 Å and in half at 5.40 Å. The pairs that O bridges at over 140° are Pu–O–Pu at 3.94 Å (149°), all opposed.", "This is the lowest state found from 14 collinear starts. The list's distances and energies, per Pu, are from rougher runs with fewer k-points, on the structure relaxed from parallel spins. With the two compared states relaxed and with the full k-points, this state lies 8.2 meV per Pu below parallel spins. The list leaves out further states, from +0.8 up.", "The electrons with a U may settle in several states, and this is the lowest that a search found in this cell.", "The ground state's band edges weren't searched for again with spin–orbit coupling, so its gap with that may be too wide."]}}